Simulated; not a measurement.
{"formula": "RbPbMnBr5", "space_group": "C2/c", "property": "altermagnetism and spin splitting", "method": {"name": "r²SCAN+U+rVV10 (U = 1.7 eV on Mn)", "program": "dft", "known_error": "Its classing of a given order agreed with a second analysis for all 137 antiferromagnets in our tests, so it is as sure as the calculated order and structure."}, "notes": ["The values leave out spin–orbit coupling.", "The remaining notes are on the crystal's structure and ground state.", "In our tests on five chlorides and bromides, the gap in r²SCAN with a U was up to 1.5 eV too narrow.", "With spin–orbit coupling a gap in r²SCAN+U+rVV10 is usually too narrow, so it needn't be nearer the real one than the gap without.", "r²SCAN+U+rVV10 can choose the wrong magnetic order, or give one to a crystal that really has none."], "structure": {"cell": {"a": 9.514, "b": 13.003, "c": 10.328, "beta": 113.12}, "sites": [["Rb", "4e", 0, 0.3585, 0.25], ["Pb", "4a", 0, 0, 0], ["Mn", "4e", 0, 0.6847, 0.25], ["Br", "4e", 0, 0.1031, 0.25], ["Br", "8f", 0.1284, 0.2097, 0.625], ["Br", "8f", 0.1741, 0.4279, 0.9493]], "relaxed_in": "r²SCAN+U+rVV10 (U = 1.7 eV on Mn)", "starting_structure": "a calculated one from the Alexandria database"}, "values": {"is_altermagnet": false, "largest_spin_moment_within_a_sphere_μB": 4.43}, "ground_state": {"method": "r²SCAN+U+rVV10", "program": "dft", "energy_above_hull_meV_per_atom": 74, "magnetic_order": "antiferromagnetic"}, "notes_on_the_results": {"notes": ["In the calculated order, spins are opposed in all of the Mn–Mn pairs at 5.74 Å and in all at 7.05 Å. The real crystal's pattern can be another.", "It isn't an altermagnet, since an inversion takes one spin's atoms to the other's, which makes the two spins' bands the same at every k-point. None of the orders that were searched is one."]}}